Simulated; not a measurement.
{"series": "Ions by the loss of PMe3 from M(CO)2(PMe3), in the gas", "what_changes": "the central atom, M", "about": "These values are gathered from the members' own records, and the series may have further members that aren't given here. A pair of members is compared in the methods that have both. The methods disagree on it if two put it in opposite orders, each by more than any stated margin, and it's otherwise too close to tell if one is within that margin. Signs are counted likewise. A percentage is null where the mean size is within the margin. Agreement between methods doesn't show that they're right.", "quantities": [{"quantity": "the threshold at 0 K of dissociative ionisation, in eV", "methods_and_checks": ["A threshold is the least energy that an electron has to bring for the parts at rest, with no barrier or resonance calculated, and a negative one means that the step gives out energy. Single points in PySCF, in a triple-zeta basis with diffuse functions (quadruple zeta for CCSD(T)), on ωB97X-D3(BJ) structures, with a shared spin–orbit shift and, unless the value is vertical, zero-point energy. A member may never have been made. Each ion has the lowest form that any start reached. Other isomers weren't searched for, and may lie lower. The check that follows covers only the members that are marked as within it. On 16 measured thresholds of dissociative ionisation (of halomethanes, three hydrides and three carbonyls), ωB97M-V is off by a mean of 0.25 eV (2.1%), which passes the limit of 3% that was set beforehand, as do its trends."], "members": [{"member": "e⁻ + Mo(CO)2(PMe3) → Mo(CO)2⁺ + PMe3 + 2 e⁻", "note": "ωB97M-V lies 0.68 eV outside the other functionals' range for this value, so the main value is unsure. In smaller compounds of transition metals where it did so, CCSD(T) usually lay towards the others.", "ωB97M-V": 8.91, "PBE0-D3(BJ)": 9.59, "r²SCAN-D4": 9.82, "B2GP-PLYP-D3(BJ)": 9.95}, {"member": "e⁻ + Ru(CO)2(PMe3) → Ru(CO)2⁺ + PMe3 + 2 e⁻", "note": "ωB97M-V lies 0.39 eV outside the other functionals' range for this value, so the main value is unsure. In smaller compounds of transition metals where it did so, CCSD(T) usually lay towards the others.", "ωB97M-V": 9.04, "PBE0-D3(BJ)": 9.42, "r²SCAN-D4": 9.58, "B2GP-PLYP-D3(BJ)": 9.97}, {"member": "e⁻ + Ni(CO)2(PMe3) → Ni(CO)2⁺ + PMe3 + 2 e⁻", "note": "ωB97M-V lies 0.42 eV outside the other functionals' range for this value, so the main value is unsure. In smaller compounds of transition metals where it did so, CCSD(T) usually lay towards the others. The double hybrid lies 0.84 eV outside the other functionals' range for this value. Either side may be wrong, as where one determinant describes a species badly.", "ωB97M-V": 8.69, "PBE0-D3(BJ)": 9.11, "r²SCAN-D4": 10.08, "B2GP-PLYP-D3(BJ)": 10.92}, {"member": "e⁻ + Pt(CO)2(PMe3) → Pt(CO)2⁺ + PMe3 + 2 e⁻", "note": "ωB97M-V lies 0.44 eV outside the other functionals' range for this value, so the main value is unsure. In smaller compounds of transition metals where it did so, CCSD(T) usually lay towards the others.", "ωB97M-V": 10.1, "PBE0-D3(BJ)": 10.55, "r²SCAN-D4": 10.89, "B2GP-PLYP-D3(BJ)": 10.73}], "agreement": {"margin": 0.05, "all methods": {"on_each_member's_sign": {"agree": 4, "disagree": 0}, "on_each_pair's_order": {"agree": 2, "disagree": 4}}, "PBE0-D3(BJ) against ωB97M-V": {"on_each_member's_sign": {"agree": 4, "disagree": 0}, "on_each_pair's_order": {"agree": 5, "disagree": 1}, "mean_difference": 0.483, "mean_absolute_difference_as_percent_of_the_mean_size": 5.3, "mean_absolute_difference_in_changes_between_members_as_percent_of_their_mean_size": 21.3}, "r²SCAN-D4 against ωB97M-V": {"on_each_member's_sign": {"agree": 4, "disagree": 0}, "on_each_pair's_order": {"agree": 3, "disagree": 3}, "mean_difference": 0.908, "mean_absolute_difference_as_percent_of_the_mean_size": 9.9, "mean_absolute_difference_in_changes_between_members_as_percent_of_their_mean_size": 61.2}, "B2GP-PLYP-D3(BJ) against ωB97M-V": {"on_each_member's_sign": {"agree": 4, "disagree": 0}, "on_each_pair's_order": {"agree": 2, "disagree": 3, "too_close_to_tell": 1}, "mean_difference": 1.21, "mean_absolute_difference_as_percent_of_the_mean_size": 13.1, "mean_absolute_difference_in_changes_between_members_as_percent_of_their_mean_size": 112.6}}}, {"quantity": "the threshold at 0 K of dissociative attachment, with the electron on what remains, in eV", "methods_and_checks": ["A threshold is the least energy that an electron has to bring for the parts at rest, with no barrier or resonance calculated, and a negative one means that the step gives out energy. Single points in PySCF, in a triple-zeta basis with diffuse functions (quadruple zeta for CCSD(T)), on ωB97X-D3(BJ) structures, with a shared spin–orbit shift and, unless the value is vertical, zero-point energy. A member may never have been made. Each ion has the lowest form that any start reached. Other isomers weren't searched for, and may lie lower. Thresholds of attachment aren't checked against measurements."], "members": [{"member": "e⁻ + Mo(CO)2(PMe3) → Mo(CO)2⁻ + PMe3", "ωB97M-V": 1.2, "PBE0-D3(BJ)": 1.24, "r²SCAN-D4": 1.11, "B2GP-PLYP-D3(BJ)": 1.47}, {"member": "e⁻ + Ru(CO)2(PMe3) → Ru(CO)2⁻ + PMe3", "ωB97M-V": 0.65, "PBE0-D3(BJ)": 0.61, "r²SCAN-D4": 0.48, "B2GP-PLYP-D3(BJ)": 0.78}, {"member": "e⁻ + Ni(CO)2(PMe3) → Ni(CO)2⁻ + PMe3", "note": "The double hybrid lies 2.22 eV outside the other functionals' range for this value. Either side may be wrong, as where one determinant describes a species badly. In the reference determinant of B2GP-PLYP-D3(BJ), Ni(CO)2⁻ is a mixture of spins (⟨S²⟩ is 1.35, against 0.75 for a pure doublet), which makes B2GP-PLYP-D3(BJ) less sure.", "ωB97M-V": 1.01, "PBE0-D3(BJ)": 0.93, "r²SCAN-D4": 0.99, "B2GP-PLYP-D3(BJ)": 3.23}, {"member": "e⁻ + Pt(CO)2(PMe3) → Pt(CO)2⁻ + PMe3", "ωB97M-V": 0.57, "PBE0-D3(BJ)": 0.48, "r²SCAN-D4": 0.4, "B2GP-PLYP-D3(BJ)": 0.68}], "agreement": {"margin": 0.05, "all methods": {"on_each_member's_sign": {"agree": 4, "disagree": 0}, "on_each_pair's_order": {"agree": 5, "disagree": 1}}, "PBE0-D3(BJ) against ωB97M-V": {"on_each_member's_sign": {"agree": 4, "disagree": 0}, "on_each_pair's_order": {"agree": 6, "disagree": 0}, "mean_difference": -0.0425, "mean_absolute_difference_as_percent_of_the_mean_size": 7.3, "mean_absolute_difference_in_changes_between_members_as_percent_of_their_mean_size": 19.1}, "r²SCAN-D4 against ωB97M-V": {"on_each_member's_sign": {"agree": 4, "disagree": 0}, "on_each_pair's_order": {"agree": 6, "disagree": 0}, "mean_difference": -0.112, "mean_absolute_difference_as_percent_of_the_mean_size": 13.1, "mean_absolute_difference_in_changes_between_members_as_percent_of_their_mean_size": 23.6}, "B2GP-PLYP-D3(BJ) against ωB97M-V": {"on_each_member's_sign": {"agree": 4, "disagree": 0}, "on_each_pair's_order": {"agree": 5, "disagree": 1}, "mean_difference": 0.682, "mean_absolute_difference_as_percent_of_the_mean_size": 79.6, "mean_absolute_difference_in_changes_between_members_as_percent_of_their_mean_size": 287.6}}}]}